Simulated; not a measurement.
{"formula": "Bi2Ge3O9", "space_group": "P6_3/m", "property": "the elastic constants, and the bulk, shear and Young's moduli", "method": {"name": "small strains, starting from the crystal as relaxed in rVV10", "program": "VASP 6.6.1", "run_in": "rVV10", "as_run": ["VASP strained the relaxed crystal, in rVV10."], "in_general": "The cell is strained slightly along each independent direction, its atoms are relaxed, and the elastic constants are read from the stresses, in the ground state's own method and magnetic order. The moduli are Hill's means for a dense polycrystal at 0 K. They say how a perfect crystal gives at first, and nothing of when it yields or breaks. Our DFT code, VASP or ABINIT gives the forces and stresses, and our own scripts fit the constants to them. Outside our DFT code they also relax the atoms, and they correct VASP's stress for its cutoff."}, "notes": ["VASP strained the relaxed crystal, in rVV10."], "values": {"bulk_modulus_in_GPa": 54, "shear_modulus_in_GPa": 30, "Young's_modulus_in_GPa": 76}, "structure": {"cell": {"a": 7.037, "c": 10.073}, "sites": [["Bi", "4f", "1/3", "2/3", 0.031], ["Ge", "6h", 0.2941, 0.0748, 0.25], ["O", "6h", 0.0673, 0.7933, 0.25], ["O", "12i", 0.0719, 0.6443, 0.6019]], "relaxed_in": "rVV10", "starting_structure": "a measured one from the Crystallography Open Database"}, "notes_on_the_results": {"notes": ["Elastic constants in GPa (atoms relaxed under strains of about 1%, x along a and y in the plane of a and b): C₁₁ = 106, C₁₂ = 26.6, C₁₃ = 36.2, C₃₃ = 79.2, C₄₄ = 25.6.", "A polycrystal, by Hill's mean: bulk modulus 54.2 GPa, shear modulus 30.2 GPa, Young's modulus 76.3 GPa, Poisson's ratio 0.27."]}, "run_times": {"this_calculation": ["The learned potential PET-OMat, finite-difference Hessian to precondition DFT's relaxation, 5 runs (28 atoms): 9 to 13 s each on 4 vCPUs (Intel Xeon), summing to 55 s.", "VASP, rVV10 relaxation in a fixed cell for the elastic constants, 5 runs (28 atoms, 48 k-points): from 3.5 min (3 steps) to 24 min (5 steps) on 32 vCPUs, summing to 52 min.", "Together these used 28 vCPU-hours."]}}